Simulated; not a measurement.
{"fragment": "CO", "formula": "CO", "covered_by": "Si*, 25 in the cell, or 15.8 a nm²", "face": "PtSi(011)", "about": "Part of a network of reactions for the thermal atomic layer deposition of PtSi on itself. The slab was cut from the crystal at rev-vdW-DF2's lattice (a = 5.657, b = 3.626, c = 5.967 Å), and is 8.2 Å thick, with its lowest 50% of atoms held and Si outermost. In rev-vdW-DF2 it had the lowest surface energy of 37 endings of 9 low-index faces that aren't polar, each in its smallest cell, at chemical potentials midway between those of the film's equilibria with its two neighbouring solids. In rev-vdW-DF2's tests of this slab with Cl, CO and an adatom, a finer k-mesh than the energies' moved an energy of adsorption by up to 0.02 eV (1.4%), and more held layers by 0.11 eV (9.7%), where the percentages are of those energies' mean size.", "method": "Plane-wave PAW DFT in our DFT code. rev-vdW-DF2 made the structures and vibrations, from starts that learned potentials proposed, and r²SCAN+rVV10, optB88-vdW and RPBE are single points on those structures. optB88-vdW is close kin to rev-vdW-DF2, so their agreement shows little. RPBE has no dispersion, so it binds large fragments too weakly, to the slab and to each other. A star marks what is adsorbed. Energies are electronic, with no zero-point energy unless they say so. PET-MAD ran with D3 dispersion. The slab is Pt48Si48, with its lowest 48 atoms held, in a cell of 1.58 nm² by 25 Å, with a dipole correction. Its k-mesh is 2×2 shifted for structures and 2×2 shifted for energies, which are extrapolated from a Gaussian smearing of 0.2 eV. Each energy had a search for lower electronic states. rev-vdW-DF2's also tested for a magnet, and the other methods have spin only where it found one. In a bond or a structure the slab's atoms are marked (s) and the layer's (l), and z is from the slab's highest atom under the layer alone. Atoms count as bonded within 1.22 times the sum of their covalent radii plus 0.1 Å, and hollows of different stacking aren't told apart. Wavenumbers are with the slab held still, so by the reduced mass the stretch of a bond to one of its atoms is too low, by up to about half where that atom is much the lighter. The layer is held still too, so the stretch of a heavy atom's bond to one of its light atoms can be several times too low. The layer serves as the surface. Its atoms stay near their places in the lowest arrangement found in which all touch the slab, and none of the slab's moves by over about 1.8 Å. Each energy is taken against that layer alone. Whatever the equation names is added to the whole layer. Whether such a layer would form, or last at a process's temperature, isn't tested here.", "the_layer_alone_in_rev-vdW-DF2": {"copies_by_their_bonds": {"Si to 1 Pt and 1 Si": 13, "Si to 1 Si": 7, "Si to 1 Pt and 2 Si": 2, "Si to 2 Pt and 1 Si": 2, "no bond to the slab": 1}, "contacts_of_bonding_length_between_copies": {"Si–Si": 39}, "it_rebuilds_the_face": "It moves atoms of the slab by up to about 0.8 Å."}, "known_errors": ["Against 9 binding energies of H, O and small molecules on Ru, Rh and Ir, derived from measurements, the mean absolute error was 0.33 eV (29% of the mean size) in rev-vdW-DF2, 0.49 (43%) in r²SCAN+rVV10, 0.33 (29%) in optB88-vdW and 0.29 (25%) in RPBE. In rev-vdW-DF2, all of them were too strong. RPBE's error is mostly that of NH₃ and two alkanes, which it binds too weakly or not at all. In rev-vdW-DF2, 7 differences between them of over 0.2 eV (0.61 on average) were 25% off, and 100% had the right sign. So rev-vdW-DF2 missed our pass mark (0.2 eV and 25%, with differences under 50% off and 85% right in sign). Trends between faces are barely tested. No measured case had a halogen, a precursor or a large ligand, or was on Mo or a compound.", "That check is of clean faces. Among spectators only two values were checked, water's binding among O on Ru and CO's barrier to burning among O on Rh (with 0.44 of a layer, against the measured 0.5), and the mean absolute error was 0.18 eV (20% of the mean size) in rev-vdW-DF2, 0.33 (37%) in r²SCAN+rVV10, 0.18 (21%) in optB88-vdW and 0.27 (30%) in RPBE. These are too few for a pass.", "A lower arrangement may exist. A fragment that is no step's reactant has seldom had such a start.", "Of 161 random states and tops on covered faces, a search twice as long from another seed found one lower by over 0.1 eV for 29 (18%), by 1.12 eV at most, and only a higher one for 25. It found one for 1 of the 2 that had none.", "In 14 random cases with no spin in the narrower cells, VASP's r²SCAN+rVV10 gave the saddles' heights over their two ends within 0.008 eV of this program's on average (1.0% of their mean size), and 0.04 eV at worst."], "search": "The learned potential PET-MAD relaxed 40 starts, and then 16 changes to the lowest. Another learned potential relaxed the lowest again, with more starts. DFT relaxed 4 of the proposed structures.", "reaction": "CO(g) → CO*", "its_energy_eV": {"covered": {"rev-vdW-DF2": -0.89, "r²SCAN+rVV10": -1.11, "optB88-vdW": -1.01, "RPBE": -0.28, "range": "0.83 eV, 101% of their mean size (0.22 eV without RPBE)", "signs": "agree"}, "clean": {"rev-vdW-DF2": -0.64, "r²SCAN+rVV10": -0.78, "optB88-vdW": -0.61, "RPBE": -0.34}}, "rise_from_the_clean_face_eV": {"rev-vdW-DF2": -0.24, "r²SCAN+rVV10": -0.32, "optB88-vdW": -0.4, "RPBE": 0.06, "range": "0.46 eV, 180% of their mean size (0.16 eV without RPBE)", "signs": "differ, but only by RPBE's"}, "in_rev-vdW-DF2": {"bonded": "C to 3 Si; O to 1 Si", "bonded_on_the_clean_face": "C to 1 Si", "bonds_to_the_slab_Å": {"C1–Si(l)": [1.86, 1.87, 1.9], "O2–Si(l)": [1.69]}, "own_bonds_Å": {"C1–O2": 1.51}, "bader_charge_e": -2.67, "bader_charges_e": {"C1": -1.52, "O2": -1.15}, "work_function_eV": {"the_layer_alone": 4.58, "with_it": 4.71}, "structure_Å": "C1 0.00 0.00 2.28; O2 0.61 0.50 3.57; Si(l) 0.59 1.75 2.43; Si(l) -1.85 -0.38 2.10; Si(l) 0.88 -1.33 1.30"}, "doubts": ["Some of these results are doubtful; see the notes after them."], "notes_on_the_results": {"doubts": ["CO* moves distant atoms of the slab or the layer by up to 0.66 Å, so its energy may include a change of the face itself."]}, "run_times": ["a search for a fragment's layers with the learned potential PET-MAD (124 atoms): 2,722 s on 16 vCPUs (AMD EPYC).", "anneals by molecular dynamics, and relaxations with a learned potential, and not DFT (121 atoms): 119 s on one shared H100.", "relaxations with a learned potential, and not DFT, 2 runs (121 to 123 atoms): 1 to 9 s each on one shared H100.", "rev-vdW-DF2 relaxation of a slab in our DFT code, 9 runs (121 to 123 atoms): 109 to 438 s each on 16 vCPUs (AMD EPYC, Intel Xeon).", "rev-vdW-DF2 single point on a slab in our DFT code, with a search for lower electronic states, 3 runs (121 to 123 atoms): 32 to 391 s each on 16 vCPUs (AMD EPYC, Intel Xeon).", "a search for a fragment's poses with the learned potential PET-MAD (123 atoms): 340 s on 16 vCPUs (AMD EPYC).", "r²SCAN+rVV10 single point on a slab in our DFT code, with a search for lower electronic states, 2 runs (121 to 123 atoms): 230 to 257 s each on 16 vCPUs (AMD EPYC, Intel Xeon).", "optB88-vdW single point on a slab in our DFT code, with a search for lower electronic states, 2 runs (121 to 123 atoms): 53 to 61 s each on 16 vCPUs (AMD EPYC).", "RPBE single point on a slab in our DFT code, with a search for lower electronic states, 2 runs (121 to 123 atoms): 36 to 42 s each on 16 vCPUs (AMD EPYC).", "rev-vdW-DF2 force constants of an adsorbate by finite differences in our DFT code (123 atoms): 586 s on 16 vCPUs (Intel Xeon)."]}